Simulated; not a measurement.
{"formula": "Sr2Pt6BAs", "space_group": "I4mm", "property": "optical response and colour of a metal", "method": {"name": "r²SCAN", "program": "dft", "known_error": "In our tests on 21 metals, its reflectance near 633 nm missed the measured one by 4 percentage points in the median, but by 19 to 28 in copper, TiN and AuAl₂, and in an earlier test by 38 in VN."}, "notes": ["The spectrum is that of independent particles, without local fields or spin–orbit coupling. The free electrons' damping isn't calculated, but taken as 0.1 eV. The transitions between bands are smeared by 0.1 eV, and their lifetimes, which would smooth peaks and dips, are left out.", "A reflectance is a flat surface's at normal incidence, and the colour is that of its mirror reflection in daylight. They and ε are means over polarisations. The film is free-standing and has that mean ε, and the sunlight is AM1.5G. The sphere is far smaller than the wavelength, and a value for a range is a mean over photon energy.", "The lowest plasmon is taken as the first energy at which ε₁ rises through zero with an ε₂ under 2, or under 5 if that zero is sharp. The strongest peak of energy loss can lie far higher. Over 8 eV ε₁ often grazes zero, so the plasmon can be many eV wide, and another zero could have counted. Its energy hasn't been tested against measurement."], "structure": {"cell": {"a": 5.854, "c": 10.629}, "sites": [["Sr", "4b", 0, 0.5, 0], ["Pt", "2a", 0, 0, 0.051], ["Pt", "2a", 0, 0, 0.5743], ["Pt", "8c", 0.238, 0.238, 0.7531], ["B", "2a", 0, 0, 0.8559], ["As", "2a", 0, 0, 0.3548]], "relaxed_in": "r²SCAN", "starting_structure": "a calculated one from the Alexandria database"}, "values": {"unscreened_plasma_energy_of_free_electrons_eV": 3.57, "least_unscreened_plasma_energy_over_polarisations_eV": 3.31, "polarisation_of_plasmon_and_onset": "along c", "lowest_plasmon_eV": 13.82, "interband_onset_eV": null, "reflectance_percent": {"450 nm": 55, "550 nm": 58, "633 nm": 58, "650 nm": 59}, "permittivity_at_633_nm": {"ε1": -1.4, "ε2": 24}, "interband_ε2": {"0.5 eV": 33, "0.75 eV": 36, "1 eV": 27, "1.25 eV": 27, "1.5 eV": 28, "2 eV": 23, "3 eV": 12, "5 eV": 5.1}, "plasmonic_quality_−ε1/ε2_at_633_nm": 0.06, "colour_CIELAB": {"L*": 80, "a*": -2, "b*": 1, "C*": 2}, "sunlight_absorbed_by_an_opaque_piece_percent": 43, "daylight_through_a_10_nm_film_percent": 19, "width_of_hyperbolic_range_eV": 0.0, "absorption_of_a_small_sphere_in_water_um2_per_um3": {"400 to 700 nm": 15, "700 to 1350 nm": 4.3}, "mean_interband_ε2_from_800_to_2500_nm": 31}, "ground_state": {"method": "r²SCAN", "program": "dft", "energy_above_hull_meV_per_atom": 57, "magnetic_order": "none"}, "notes_on_the_results": {"notes": ["The free electrons' plasma energy is 3.57 eV (3.3 across c and 4.0 along c). The plasmon is given for light polarised along c, where the crystal conducts best. That polarisation's ε₁ first rises through zero at 0.56 eV, but with an ε₂ of 46 that is too damped to count as a plasmon. The lowest zero that is sharp, or has little loss, is the plasmon at 13.82 eV.", "Up to 8 eV, the mean ε₂ of the transitions between bands has a local peak of 43 at 0.6 eV. For light polarised along c, the ε₂ of the transitions between bands is already over 1 at 0.3 eV, the lowest energy that is looked at, so no onset is given. A clear window, in which it stays under 1 just above the plasmon, is looked for only where the plasmon lies under 5 eV.", "At 633 nm, by axis, ε is −2.2 + 25i across c and 0.18 + 23i along c. Depending on the polarisation, it reflects 59% across c and 56% along c, a contrast of 3 points.", "The absorption of a small sphere of it in water has no strong, clear peak between 0.5 and 5 eV, but rises to 82 μm² per μm³ by 5 eV. The sphere's plasmon needs ε₁ near −3.5 and a small ε₂.", "From 5.32 eV to 5.75 eV, ε₁ is negative for one polarisation and positive for another, and that is the widest of several such stretches. But to count as hyperbolic it has to be larger in size than ε₂ in both, and no such range is 0.05 eV wide. Within that stretch it comes nearest at 5.42 eV, where ε is −0.64 + 4.6i across c and 0.56 + 4.0i along c."]}, "run_times": {"this_property": ["r²SCAN single point with independent-particle optics (10 atoms, 392 k-points, 196-point k-mesh for the optics, 169 bands, k·p interpolation between the k-points): 1.8 min on 4 vCPUs (AMD EPYC)."]}}